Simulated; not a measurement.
{"formula": "Li3In2", "space_group": "R-3m", "property": "surface energy and work function", "of": {"face": "(0 1 -1 2)", "termination": "half a plane of Li, with Li at 0.69 Å and In at 1.48 Å beneath it as cut"}, "method": {"name": "r²SCAN on a slab", "program": "dft", "known_error": "In our r²SCAN tests, work functions were 0.2 eV too low on average and up to 0.7 (37 faces of 16 crystals), and five elements' mean surface energies within 21% of measurement; compounds' are untested."}, "notes": ["The surface stress is rough: in our test on one face of a metal, it went from 0.8 to 1.9 N/m with the mesh and the thickness.", "The cut leaves half of one plane on each side, and a face that ends in a whole plane can have very different values.", "The cut breaks 37.8 Li–In (2.85 to 3.38 Å), 15.1 Li–Li (2.82 to 2.92 Å) and 3.8 In–In (2.97 Å) bonds per nm², for the two new faces together.", "The slab is bare and stoichiometric. A learned potential (PET-OMat) chose its cut and starting positions, from which r²SCAN relaxed it. A reconstruction may have been missed, and no other thickness was tried."], "structure": {"cell": {"a": 4.732, "c": 14.652}, "sites": [["Li", "3a", 0, 0, 0], ["Li", "6c", 0, 0, 0.4037], ["In", "6c", 0, 0, 0.2065]], "relaxed_in": "r²SCAN", "starting_structure": "a measured one from the Crystallography Open Database", "slab": {"atoms": 40, "thickness_A": 14.3, "surface_cell": {"a": 5.6, "b": 9.46, "gamma": 90.0}}}, "values": {"surface_energy_J_per_m2": 0.67, "work_function_eV": 3.16, "tensile_surface_stress_averaged_over_directions_N_per_m": 0.2, "outer_atoms_move_out_from_slab_middle_A": {"Li": -0.37}}, "ground_state": {"method": "r²SCAN", "program": "dft", "energy_above_hull_meV_per_atom": 0, "magnetic_order": "none"}, "notes_on_the_results": {"notes": ["Another cut of this face gives 0.69 J/m², as the mean of its two sides."]}, "run_times": {"this_property": ["The learned potential PET-OMat, first guess at the structure, which DFT may not use (5 atoms): 10 s on 4 vCPUs (Intel Xeon).", "The learned potential PET-OMat, screening and relaxations of candidate slabs, 3 runs (at most 112 atoms): from 36 s (1 face) to 1.7 min (15 faces) on 16 vCPUs, summing to 3.0 min.", "r²SCAN relaxation in a fixed cell, 5 runs (cell with vacuum): from 8 s (15 atoms, 64 k-points, 4 steps) to 39 s (40 atoms, 28 k-points, 4 steps) on 16 vCPUs (Intel Xeon), summing to 2.2 min.", "r²SCAN single point, 4 runs: from 33 s (5 atoms, 2,016 k-points) to 76 s (5 atoms, 2,280 k-points) on 4 vCPUs (Intel Xeon), summing to 3.7 min.", "r²SCAN single point, 6 runs: from 23 s (20 atoms, 144 k-points, cell with vacuum) to 35 s (40 atoms, 60 k-points, cell with vacuum) on 16 vCPUs (Intel Xeon), summing to 3.0 min.", "Together these used 2.4 vCPU-hours.", "These runs were for 5 cuts of its faces together."]}}